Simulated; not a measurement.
{"formula": "K4LiCu3F12", "space_group": "Im-3m", "property": "altermagnetism and spin splitting", "method": {"name": "r²SCAN", "program": "dft", "known_error": "Its classing of a given order agreed with a second analysis for all 137 antiferromagnets in our tests, so it is as sure as the calculated order and structure."}, "notes": ["These values belong to the calculated collinear order, which may well not be the real one, and another order would have others.", "The remaining notes are on the crystal's structure and ground state.", "r²SCAN can choose the wrong magnetic order, or give one to a crystal that really has none."], "caution": "The crystal's structure or ground state is in some doubt; see the notes after the results.", "values": {"is_altermagnet": false, "largest_spin_moment_within_a_sphere_μB": 1.03}, "structure": {"cell": {"a": 7.984}, "sites": [["K", "8c", 0.25, 0.25, 0.25], ["Li", "2a", 0, 0, 0], ["Cu", "6b", 0, 0.5, 0.5], ["F", "12d", 0.25, 0, 0.5], ["F", "12e", 0.2629, 0, 0]], "relaxed_in": "r²SCAN", "starting_structure": "a calculated one from the Alexandria database"}, "ground_state": {"method": "r²SCAN", "program": "dft", "energy_above_hull_meV_per_atom": 0, "magnetic_order": "antiferromagnetic", "kind_of_order_is_decided_in_this_method": false}, "notes_on_the_results": {"notes": ["In the calculated order, spins are opposed in 1/3 of the Cu–Cu pairs at 3.99 Å and in 2/3 at 5.65 Å. The real crystal's pattern can be another.", "It isn't an altermagnet, since a translation takes one spin's atoms to the other's, which makes the two spins' bands the same at every k-point. None of the orders that were searched is one.", "The remaining notes are on the crystal's structure and ground state.", "The magnetic order is undecided, since the states that were compared may fill their orbitals differently.", "In its magnetic order, a distortion strains the crystal by up to 1.8% and shifts atoms by up to 0.06 Å, which is averaged out in the structure that is given.", "Without a U, the gap in r²SCAN of a compound with moments on an open d shell can be several times too narrow."]}}